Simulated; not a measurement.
{"series": "W on Ga in InGaZnO₄", "what_changes": "the dopant's concentration, and with it the shape of its ordered array", "about": "These values are gathered from the members' own records, and the series may have further members that aren't given here. A pair of members is compared in the methods that have both. The methods disagree on it if two put it in opposite orders, each by more than any stated margin, and it's otherwise too close to tell if one is within that margin. Signs are counted likewise. A percentage is null where the mean size is within the margin. Agreement between methods doesn't show that they're right.", "quantities": [{"quantity": "free electrons for each dopant, with holes negative", "methods_and_checks": ["Plane-wave PAW calculations in VASP 6.6.1 (our patched build) of ordered supercells with the undoped lattice, on r²SCAN's structures (with rVV10 in a layered host), with no spin–orbit coupling. Our own script unfolds their bands onto the host's."], "members": [{"member": "4% of the Ga sites (4.9×10²⁰ cm⁻³)", "note": "Another site or form lies close, and the other methods might prefer it. In r²SCAN, TASK and LAK it has a moment.", "r²SCAN": 1.0, "TASK": 1.0, "LAK": 1.0}, {"member": "6.25% of the Ga sites (7.7×10²⁰ cm⁻³)", "note": "Another site or form lies close, and the other methods might prefer it. In r²SCAN, TASK and LAK it has a moment.", "r²SCAN": 1.0, "TASK": 1.0, "LAK": 1.0}, {"member": "11.1% of the Ga sites (1.4×10²¹ cm⁻³)", "note": "Another site or form lies close, and the other methods might prefer it. In HSE06, r²SCAN, TASK and LAK it has a moment. In TASK it mixes so much with the band that its mass is rough.", "HSE06": 1.0, "r²SCAN": 1.0, "TASK": 1.0, "LAK": 1.0}, {"member": "25% of the Ga sites (3.1×10²¹ cm⁻³)", "note": "It lowers its site's symmetry to the point group m. Another site or form lies close, and the other methods might prefer it. In HSE06, r²SCAN, TASK and LAK it has a moment. In HSE06 and TASK its own states pin the Fermi level, so its carriers are a rough estimate, which is very sensitive to its bonds and the k-mesh. In r²SCAN and LAK its carriers are neither clearly free nor clearly bound. In r²SCAN and LAK a band edge isn't well defined.", "HSE06": 0.12, "TASK": 0.16}], "agreement": {"margin": 0.15, "all methods": {"on_each_member's_sign": {"agree": 3, "disagree": 0, "too_close_to_tell": 1}, "on_each_pair's_order": {"agree": 1, "disagree": 0, "too_close_to_tell": 3}}, "r²SCAN against TASK": {"on_each_member's_sign": {"agree": 3, "disagree": 0}, "on_each_pair's_order": {"agree": 0, "disagree": 0, "too_close_to_tell": 3}, "mean_difference": 0.0, "mean_absolute_difference_as_percent_of_the_mean_size": 0.0, "mean_absolute_difference_in_changes_between_members_as_percent_of_their_mean_size": null}, "LAK against TASK": {"on_each_member's_sign": {"agree": 3, "disagree": 0}, "on_each_pair's_order": {"agree": 0, "disagree": 0, "too_close_to_tell": 3}, "mean_difference": 0.0, "mean_absolute_difference_as_percent_of_the_mean_size": 0.0, "mean_absolute_difference_in_changes_between_members_as_percent_of_their_mean_size": null}, "HSE06 against TASK": {"on_each_member's_sign": {"agree": 1, "disagree": 0, "too_close_to_tell": 1}, "on_each_pair's_order": {"agree": 1, "disagree": 0}, "mean_difference": -0.02, "mean_absolute_difference_as_percent_of_the_mean_size": 3.4, "mean_absolute_difference_in_changes_between_members_as_percent_of_their_mean_size": 4.8}}}, {"quantity": "the change in the gap between the host's band edges, at the undoped lattice, in eV", "methods_and_checks": ["Plane-wave PAW calculations in VASP 6.6.1 (our patched build) of ordered supercells with the undoped lattice, on r²SCAN's structures (with rVV10 in a layered host), with no spin–orbit coupling. Our own script unfolds their bands onto the host's. None of these functionals has the carriers' dynamical screening, which narrows a real doped crystal's gap, and only the hybrid has part of their exchange. The gap's narrowing by carriers missed our check: for Si in β-Ga₂O₃ and Zn in GaAs, HSE06 gave only about 12% of that inferred from measurements, and the meta-GGAs about 5%. For 11 isovalent dopants in tetrahedral hosts and In₂O₃, HSE06's change of gap, with the lattice free, always had the measured sign, and a median error of 0.02 eV, or 18% (15 to 34% in the meta-GGAs). It missed our check on the differences between one host's dopants. The array's shape matters. For 147 dopants in two shapes of cell, scaled to one concentration, r²SCAN's change of gap differed by a median of 0.012 eV (28% of it), and for one in ten by over 0.04 eV, or more than its own size. The edges are the host's own, at 0.33 of the way from Γ to Z and at Γ, and each is the mean of any states that the dopant splits, at one k-point of the cell. Its own states, a split-off one or another valley may lie further into the gap."], "members": [{"member": "4% of the Ga sites (4.9×10²⁰ cm⁻³)", "note": "Another site or form lies close, and the other methods might prefer it. In r²SCAN, TASK and LAK it has a moment.", "r²SCAN": 0.02, "TASK": 0.006, "LAK": 0.025}, {"member": "6.25% of the Ga sites (7.7×10²⁰ cm⁻³)", "note": "Another site or form lies close, and the other methods might prefer it. In r²SCAN, TASK and LAK it has a moment.", "r²SCAN": 0.035, "TASK": 0.01, "LAK": 0.043}, {"member": "11.1% of the Ga sites (1.4×10²¹ cm⁻³)", "note": "Another site or form lies close, and the other methods might prefer it. In HSE06, r²SCAN, TASK and LAK it has a moment. In TASK it mixes so much with the band that its mass is rough.", "HSE06": -0.064, "r²SCAN": 0.075, "TASK": 0.043, "LAK": 0.089}, {"member": "25% of the Ga sites (3.1×10²¹ cm⁻³)", "note": "It lowers its site's symmetry to the point group m. Another site or form lies close, and the other methods might prefer it. In HSE06, r²SCAN, TASK and LAK it has a moment. In HSE06 and TASK its own states pin the Fermi level, so its carriers are a rough estimate, which is very sensitive to its bonds and the k-mesh. In r²SCAN and LAK its carriers are neither clearly free nor clearly bound. In r²SCAN and LAK a band edge isn't well defined.", "HSE06": -0.173, "TASK": -0.154}], "agreement": {"margin": 0.01, "all methods": {"on_each_member's_sign": {"agree": 1, "disagree": 1, "too_close_to_tell": 2}, "on_each_pair's_order": {"agree": 3, "disagree": 0, "too_close_to_tell": 1}}, "r²SCAN against TASK": {"on_each_member's_sign": {"agree": 1, "disagree": 0, "too_close_to_tell": 2}, "on_each_pair's_order": {"agree": 2, "disagree": 0, "too_close_to_tell": 1}, "mean_difference": 0.0237, "mean_absolute_difference_as_percent_of_the_mean_size": 120.3, "mean_absolute_difference_in_changes_between_members_as_percent_of_their_mean_size": 48.6}, "LAK against TASK": {"on_each_member's_sign": {"agree": 1, "disagree": 0, "too_close_to_tell": 2}, "on_each_pair's_order": {"agree": 2, "disagree": 0, "too_close_to_tell": 1}, "mean_difference": 0.0327, "mean_absolute_difference_as_percent_of_the_mean_size": 166.1, "mean_absolute_difference_in_changes_between_members_as_percent_of_their_mean_size": 73.0}, "HSE06 against TASK": {"on_each_member's_sign": {"agree": 1, "disagree": 1}, "on_each_pair's_order": {"agree": 1, "disagree": 0}, "mean_difference": -0.063, "mean_absolute_difference_as_percent_of_the_mean_size": 64.0, "mean_absolute_difference_in_changes_between_members_as_percent_of_their_mean_size": 44.7}}}, {"quantity": "the change in the gap once the lattice is free, in eV", "methods_and_checks": ["Plane-wave PAW calculations in VASP 6.6.1 (our patched build) of ordered supercells with the undoped lattice, on r²SCAN's structures (with rVV10 in a layered host), with no spin–orbit coupling. Our own script unfolds their bands onto the host's. None of these functionals has the carriers' dynamical screening, which narrows a real doped crystal's gap, and only the hybrid has part of their exchange. The gap's narrowing by carriers missed our check: for Si in β-Ga₂O₃ and Zn in GaAs, HSE06 gave only about 12% of that inferred from measurements, and the meta-GGAs about 5%. For 11 isovalent dopants in tetrahedral hosts and In₂O₃, HSE06's change of gap, with the lattice free, always had the measured sign, and a median error of 0.02 eV, or 18% (15 to 34% in the meta-GGAs). It missed our check on the differences between one host's dopants. The array's shape matters. For 147 dopants in two shapes of cell, scaled to one concentration, r²SCAN's change of gap differed by a median of 0.012 eV (28% of it), and for one in ten by over 0.04 eV, or more than its own size. The edges are the host's own, at 0.33 of the way from Γ to Z and at Γ, and each is the mean of any states that the dopant splits, at one k-point of the cell. Its own states, a split-off one or another valley may lie further into the gap. To that is added the undoped host's change of gap, in r²SCAN, under the strain that would free the doped cell."], "members": [{"member": "4% of the Ga sites (4.9×10²⁰ cm⁻³)", "note": "Another site or form lies close, and the other methods might prefer it. In r²SCAN, TASK and LAK it has a moment.", "r²SCAN": -0.002, "TASK": -0.015, "LAK": 0.004}, {"member": "6.25% of the Ga sites (7.7×10²⁰ cm⁻³)", "note": "Another site or form lies close, and the other methods might prefer it. In r²SCAN, TASK and LAK it has a moment.", "r²SCAN": 0.002, "TASK": -0.023, "LAK": 0.01}, {"member": "11.1% of the Ga sites (1.4×10²¹ cm⁻³)", "note": "Another site or form lies close, and the other methods might prefer it. In HSE06, r²SCAN, TASK and LAK it has a moment. In TASK it mixes so much with the band that its mass is rough.", "HSE06": -0.123, "r²SCAN": 0.016, "TASK": -0.016, "LAK": 0.03}, {"member": "25% of the Ga sites (3.1×10²¹ cm⁻³)", "note": "It lowers its site's symmetry to the point group m. Another site or form lies close, and the other methods might prefer it. In HSE06, r²SCAN, TASK and LAK it has a moment. In HSE06 and TASK its own states pin the Fermi level, so its carriers are a rough estimate, which is very sensitive to its bonds and the k-mesh. In r²SCAN and LAK its carriers are neither clearly free nor clearly bound. In r²SCAN and LAK a band edge isn't well defined.", "HSE06": -0.268, "TASK": -0.249}], "agreement": {"margin": 0.01, "all methods": {"on_each_member's_sign": {"agree": 1, "disagree": 1, "too_close_to_tell": 2}, "on_each_pair's_order": {"agree": 1, "disagree": 0, "too_close_to_tell": 3}}, "r²SCAN against TASK": {"on_each_member's_sign": {"agree": 0, "disagree": 1, "too_close_to_tell": 2}, "on_each_pair's_order": {"agree": 0, "disagree": 0, "too_close_to_tell": 3}, "mean_difference": 0.0233, "mean_absolute_difference_as_percent_of_the_mean_size": 129.6, "mean_absolute_difference_in_changes_between_members_as_percent_of_their_mean_size": null}, "LAK against TASK": {"on_each_member's_sign": {"agree": 0, "disagree": 1, "too_close_to_tell": 2}, "on_each_pair's_order": {"agree": 0, "disagree": 0, "too_close_to_tell": 3}, "mean_difference": 0.0327, "mean_absolute_difference_as_percent_of_the_mean_size": 181.5, "mean_absolute_difference_in_changes_between_members_as_percent_of_their_mean_size": null}, "HSE06 against TASK": {"on_each_member's_sign": {"agree": 2, "disagree": 0}, "on_each_pair's_order": {"agree": 1, "disagree": 0}, "mean_difference": -0.063, "mean_absolute_difference_as_percent_of_the_mean_size": 47.5, "mean_absolute_difference_in_changes_between_members_as_percent_of_their_mean_size": 37.8}}}, {"quantity": "the Fermi level's depth into the conduction band, in eV", "methods_and_checks": ["Plane-wave PAW calculations in VASP 6.6.1 (our patched build) of ordered supercells with the undoped lattice, on r²SCAN's structures (with rVV10 in a layered host), with no spin–orbit coupling. Our own script unfolds their bands onto the host's. The rise of the absorption edge, or of the Fermi level over the valence edge, missed our check: for 10 donors in oxides and GaN, HSE06's was always above the measured one, by a median of 0.24 eV, or 82%, and the meta-GGAs' by 0.23 to 0.29 eV. It had the right order in 39 of the 41 pairs of one lab's samples that differ by over 0.05 eV. Between two shapes of cell, for 120 donors and acceptors in r²SCAN, the dopant's effect on the Fermi level differed by a median of 0.006 eV (2% of its depth), and for one in ten by over 0.04 eV (9%). Its effect on the mass differed by under 4% of the mass for nine in ten."], "members": [{"member": "4% of the Ga sites (4.9×10²⁰ cm⁻³)", "note": "Another site or form lies close, and the other methods might prefer it. In r²SCAN, TASK and LAK it has a moment.", "r²SCAN": 0.776, "TASK": 0.707, "LAK": 0.751}, {"member": "6.25% of the Ga sites (7.7×10²⁰ cm⁻³)", "note": "Another site or form lies close, and the other methods might prefer it. In r²SCAN, TASK and LAK it has a moment.", "r²SCAN": 0.98, "TASK": 0.904, "LAK": 0.951}, {"member": "11.1% of the Ga sites (1.4×10²¹ cm⁻³)", "note": "Another site or form lies close, and the other methods might prefer it. In HSE06, r²SCAN, TASK and LAK it has a moment. In TASK it mixes so much with the band that its mass is rough.", "HSE06": 1.327, "r²SCAN": 1.293, "TASK": 1.181, "LAK": 1.26}, {"member": "25% of the Ga sites (3.1×10²¹ cm⁻³)", "note": "It lowers its site's symmetry to the point group m. Another site or form lies close, and the other methods might prefer it. In HSE06, r²SCAN, TASK and LAK it has a moment. In HSE06 and TASK its own states pin the Fermi level, so its carriers are a rough estimate, which is very sensitive to its bonds and the k-mesh. In r²SCAN and LAK its carriers are neither clearly free nor clearly bound. In r²SCAN and LAK a band edge isn't well defined.", "HSE06": 0.847, "TASK": 0.85}], "agreement": {"margin": 0.03, "all methods": {"on_each_member's_sign": {"agree": 4, "disagree": 0}, "on_each_pair's_order": {"agree": 4, "disagree": 0}}, "r²SCAN against TASK": {"on_each_member's_sign": {"agree": 3, "disagree": 0}, "on_each_pair's_order": {"agree": 3, "disagree": 0}, "mean_difference": 0.0857, "mean_absolute_difference_as_percent_of_the_mean_size": 9.2, "mean_absolute_difference_in_changes_between_members_as_percent_of_their_mean_size": 9.1}, "LAK against TASK": {"on_each_member's_sign": {"agree": 3, "disagree": 0}, "on_each_pair's_order": {"agree": 3, "disagree": 0}, "mean_difference": 0.0567, "mean_absolute_difference_as_percent_of_the_mean_size": 6.1, "mean_absolute_difference_in_changes_between_members_as_percent_of_their_mean_size": 7.4}, "HSE06 against TASK": {"on_each_member's_sign": {"agree": 2, "disagree": 0}, "on_each_pair's_order": {"agree": 1, "disagree": 0}, "mean_difference": 0.0715, "mean_absolute_difference_as_percent_of_the_mean_size": 7.3, "mean_absolute_difference_in_changes_between_members_as_percent_of_their_mean_size": 45.0}}}, {"quantity": "the electrons' optical mass, in free electron masses", "methods_and_checks": ["Plane-wave PAW calculations in VASP 6.6.1 (our patched build) of ordered supercells with the undoped lattice, on r²SCAN's structures (with rVV10 in a layered host), with no spin–orbit coupling. Our own script unfolds their bands onto the host's. The masses missed our check against measured plasma energies: for 10 pairs of host and dopant, HSE06's median error was 32%, and the meta-GGAs' 19 to 34%. In HSE06, Mo in In₂O₃ got no mass, and counts as a miss. P in Ge was within 1%, Sn in In₂O₃ about 10% too light, C in GaAs 45% too heavy, and Nb in SrTiO₃ 65% too light. Two labs' masses for Al in ZnO themselves differ by a factor of 1.8. Between two shapes of cell, for 120 donors and acceptors in r²SCAN, the dopant's effect on the Fermi level differed by a median of 0.006 eV (2% of its depth), and for one in ten by over 0.04 eV (9%). Its effect on the mass differed by under 4% of the mass for nine in ten."], "members": [{"member": "4% of the Ga sites (4.9×10²⁰ cm⁻³)", "note": "Another site or form lies close, and the other methods might prefer it. In r²SCAN, TASK and LAK it has a moment.", "r²SCAN": 0.359, "TASK": 0.372, "LAK": 0.363}, {"member": "6.25% of the Ga sites (7.7×10²⁰ cm⁻³)", "note": "Another site or form lies close, and the other methods might prefer it. In r²SCAN, TASK and LAK it has a moment.", "r²SCAN": 0.397, "TASK": 0.408, "LAK": 0.4}, {"member": "11.1% of the Ga sites (1.4×10²¹ cm⁻³)", "note": "Another site or form lies close, and the other methods might prefer it. In HSE06, r²SCAN, TASK and LAK it has a moment. In TASK it mixes so much with the band that its mass is rough.", "HSE06": 0.452, "r²SCAN": 0.481, "TASK": 0.574, "LAK": 0.483}, {"member": "25% of the Ga sites (3.1×10²¹ cm⁻³)", "note": "It lowers its site's symmetry to the point group m. Another site or form lies close, and the other methods might prefer it. In HSE06, r²SCAN, TASK and LAK it has a moment. In HSE06 and TASK its own states pin the Fermi level, so its carriers are a rough estimate, which is very sensitive to its bonds and the k-mesh. In r²SCAN and LAK its carriers are neither clearly free nor clearly bound. In r²SCAN and LAK a band edge isn't well defined."}], "agreement": {"margin": 0.04, "all methods": {"on_each_member's_sign": {"agree": 3, "disagree": 0}, "on_each_pair's_order": {"agree": 2, "disagree": 0, "too_close_to_tell": 1}}, "TASK against r²SCAN": {"on_each_member's_sign": {"agree": 3, "disagree": 0}, "on_each_pair's_order": {"agree": 2, "disagree": 0, "too_close_to_tell": 1}, "mean_difference": 0.039, "mean_absolute_difference_as_percent_of_the_mean_size": 9.5, "mean_absolute_difference_in_changes_between_members_as_percent_of_their_mean_size": 67.2}, "LAK against r²SCAN": {"on_each_member's_sign": {"agree": 3, "disagree": 0}, "on_each_pair's_order": {"agree": 2, "disagree": 0, "too_close_to_tell": 1}, "mean_difference": 0.003, "mean_absolute_difference_as_percent_of_the_mean_size": 0.7, "mean_absolute_difference_in_changes_between_members_as_percent_of_their_mean_size": 1.6}}}, {"quantity": "the electrons' optical mass over that of the undoped host's rigid bands with as many, less one, in %", "methods_and_checks": ["Plane-wave PAW calculations in VASP 6.6.1 (our patched build) of ordered supercells with the undoped lattice, on r²SCAN's structures (with rVV10 in a layered host), with no spin–orbit coupling. Our own script unfolds their bands onto the host's. Between two shapes of cell, for 120 donors and acceptors in r²SCAN, the dopant's effect on the Fermi level differed by a median of 0.006 eV (2% of its depth), and for one in ten by over 0.04 eV (9%). Its effect on the mass differed by under 4% of the mass for nine in ten."], "members": [{"member": "4% of the Ga sites (4.9×10²⁰ cm⁻³)", "note": "Another site or form lies close, and the other methods might prefer it. In r²SCAN, TASK and LAK it has a moment.", "r²SCAN": 1.0, "TASK": 1.0, "LAK": 1.0}, {"member": "6.25% of the Ga sites (7.7×10²⁰ cm⁻³)", "note": "Another site or form lies close, and the other methods might prefer it. In r²SCAN, TASK and LAK it has a moment.", "r²SCAN": 2.0, "TASK": 2.0, "LAK": 2.0}, {"member": "11.1% of the Ga sites (1.4×10²¹ cm⁻³)", "note": "Another site or form lies close, and the other methods might prefer it. In HSE06, r²SCAN, TASK and LAK it has a moment. In TASK it mixes so much with the band that its mass is rough.", "HSE06": 0.0, "r²SCAN": 4.0, "TASK": 21.0, "LAK": 4.0}, {"member": "25% of the Ga sites (3.1×10²¹ cm⁻³)", "note": "It lowers its site's symmetry to the point group m. Another site or form lies close, and the other methods might prefer it. In HSE06, r²SCAN, TASK and LAK it has a moment. In HSE06 and TASK its own states pin the Fermi level, so its carriers are a rough estimate, which is very sensitive to its bonds and the k-mesh. In r²SCAN and LAK its carriers are neither clearly free nor clearly bound. In r²SCAN and LAK a band edge isn't well defined."}], "agreement": {"margin": 8.0, "all methods": {"on_each_member's_sign": {"agree": 0, "disagree": 0, "too_close_to_tell": 3}, "on_each_pair's_order": {"agree": 0, "disagree": 0, "too_close_to_tell": 3}}, "TASK against r²SCAN": {"on_each_member's_sign": {"agree": 0, "disagree": 0, "too_close_to_tell": 3}, "on_each_pair's_order": {"agree": 0, "disagree": 0, "too_close_to_tell": 3}, "mean_difference": 5.67, "mean_absolute_difference_as_percent_of_the_mean_size": null, "mean_absolute_difference_in_changes_between_members_as_percent_of_their_mean_size": null}, "LAK against r²SCAN": {"on_each_member's_sign": {"agree": 0, "disagree": 0, "too_close_to_tell": 3}, "on_each_pair's_order": {"agree": 0, "disagree": 0, "too_close_to_tell": 3}, "mean_difference": 0.0, "mean_absolute_difference_as_percent_of_the_mean_size": null, "mean_absolute_difference_in_changes_between_members_as_percent_of_their_mean_size": null}}}, {"quantity": "the rise of the vertical absorption edge with electrons, at the undoped lattice, in eV", "methods_and_checks": ["Plane-wave PAW calculations in VASP 6.6.1 (our patched build) of ordered supercells with the undoped lattice, on r²SCAN's structures (with rVV10 in a layered host), with no spin–orbit coupling. Our own script unfolds their bands onto the host's. None of these functionals has the carriers' dynamical screening, which narrows a real doped crystal's gap, and only the hybrid has part of their exchange. The rise of the absorption edge, or of the Fermi level over the valence edge, missed our check: for 10 donors in oxides and GaN, HSE06's was always above the measured one, by a median of 0.24 eV, or 82%, and the meta-GGAs' by 0.23 to 0.29 eV. It had the right order in 39 of the 41 pairs of one lab's samples that differ by over 0.05 eV."], "members": [{"member": "4% of the Ga sites (4.9×10²⁰ cm⁻³)", "note": "Another site or form lies close, and the other methods might prefer it. In r²SCAN, TASK and LAK it has a moment.", "r²SCAN": 0.796, "TASK": 0.713, "LAK": 0.776}, {"member": "6.25% of the Ga sites (7.7×10²⁰ cm⁻³)", "note": "Another site or form lies close, and the other methods might prefer it. In r²SCAN, TASK and LAK it has a moment.", "r²SCAN": 1.012, "TASK": 0.912, "LAK": 0.991}, {"member": "11.1% of the Ga sites (1.4×10²¹ cm⁻³)", "note": "Another site or form lies close, and the other methods might prefer it. In HSE06, r²SCAN, TASK and LAK it has a moment. In TASK it mixes so much with the band that its mass is rough.", "HSE06": 1.259, "r²SCAN": 1.366, "TASK": 1.217, "LAK": 1.345}, {"member": "25% of the Ga sites (3.1×10²¹ cm⁻³)", "note": "It lowers its site's symmetry to the point group m. Another site or form lies close, and the other methods might prefer it. In HSE06, r²SCAN, TASK and LAK it has a moment. In HSE06 and TASK its own states pin the Fermi level, so its carriers are a rough estimate, which is very sensitive to its bonds and the k-mesh. In r²SCAN and LAK its carriers are neither clearly free nor clearly bound. In r²SCAN and LAK a band edge isn't well defined.", "HSE06": 0.639, "TASK": 0.666}], "agreement": {"margin": 0.03, "all methods": {"on_each_member's_sign": {"agree": 4, "disagree": 0}, "on_each_pair's_order": {"agree": 4, "disagree": 0}}, "r²SCAN against TASK": {"on_each_member's_sign": {"agree": 3, "disagree": 0}, "on_each_pair's_order": {"agree": 3, "disagree": 0}, "mean_difference": 0.111, "mean_absolute_difference_as_percent_of_the_mean_size": 11.7, "mean_absolute_difference_in_changes_between_members_as_percent_of_their_mean_size": 13.1}, "LAK against TASK": {"on_each_member's_sign": {"agree": 3, "disagree": 0}, "on_each_pair's_order": {"agree": 3, "disagree": 0}, "mean_difference": 0.09, "mean_absolute_difference_as_percent_of_the_mean_size": 9.5, "mean_absolute_difference_in_changes_between_members_as_percent_of_their_mean_size": 12.9}, "HSE06 against TASK": {"on_each_member's_sign": {"agree": 2, "disagree": 0}, "on_each_pair's_order": {"agree": 1, "disagree": 0}, "mean_difference": 0.0075, "mean_absolute_difference_as_percent_of_the_mean_size": 3.7, "mean_absolute_difference_in_changes_between_members_as_percent_of_their_mean_size": 12.5}}}, {"quantity": "the lattice's mean linear strain over the dopants' density, in Å³", "methods_and_checks": [{"for": ["4% of the Ga sites (4.9×10²⁰ cm⁻³)", "6.25% of the Ga sites (7.7×10²⁰ cm⁻³)", "11.1% of the Ga sites (1.4×10²¹ cm⁻³)"], "about": "r²SCAN in VASP 6.6.1 (our patched build): the stress of an ordered supercell, relaxed at the undoped lattice, over the host's stiffness. Against measured lattices, for 17 dopants in Si, Ge, diamond, GaAs, GaSb and two oxides, the median error in the strain over the dopants' density was 0.25 Å³, or 9%, with every sign right, which passed our check. In those oxides, Nb's in SrTiO₃ was 1% too large, and Sn's in In₂O₃ 37% too small. It has no layered host."}, {"for": ["25% of the Ga sites (3.1×10²¹ cm⁻³)"], "about": "r²SCAN in VASP 6.6.1 (our patched build): the stress of an ordered supercell, relaxed at the undoped lattice, over the host's stiffness. Against measured lattices, for 17 dopants in Si, Ge, diamond, GaAs, GaSb and two oxides, the median error in the strain over the dopants' density was 0.25 Å³, or 9%, with every sign right, which passed our check. In those oxides, Nb's in SrTiO₃ was 1% too large, and Sn's in In₂O₃ 37% too small. It has no layered host. "}], "members": [{"member": "4% of the Ga sites (4.9×10²⁰ cm⁻³)", "note": "Another site or form lies close, and the other methods might prefer it. In r²SCAN, TASK and LAK it has a moment.", "r²SCAN": 3.97}, {"member": "6.25% of the Ga sites (7.7×10²⁰ cm⁻³)", "note": "Another site or form lies close, and the other methods might prefer it. In r²SCAN, TASK and LAK it has a moment.", "r²SCAN": 3.93}, {"member": "11.1% of the Ga sites (1.4×10²¹ cm⁻³)", "note": "Another site or form lies close, and the other methods might prefer it. In HSE06, r²SCAN, TASK and LAK it has a moment. In TASK it mixes so much with the band that its mass is rough.", "r²SCAN": 3.97}, {"member": "25% of the Ga sites (3.1×10²¹ cm⁻³)", "note": "It lowers its site's symmetry to the point group m. Another site or form lies close, and the other methods might prefer it. In HSE06, r²SCAN, TASK and LAK it has a moment. In HSE06 and TASK its own states pin the Fermi level, so its carriers are a rough estimate, which is very sensitive to its bonds and the k-mesh. In r²SCAN and LAK its carriers are neither clearly free nor clearly bound. In r²SCAN and LAK a band edge isn't well defined.", "r²SCAN": 2.85}]}]}